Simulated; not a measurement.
{"formula": "Y2Fe5Al5", "space_group": "Pmmm", "property": "plasma frequency and Fermi velocity", "method": {"name": "r²SCAN", "program": "The DFT code and BoltzTraP2 26.3.1", "known_error": "In our tests on 28 metals, its plasma frequencies missed the measured ones by 13% in the median and were mostly too high, most of all in the magnets Fe and FeSn, at 1.7 and 2.6 times the measured."}, "notes": ["BoltzTraP2 interpolated the bands from 1664 irreducible k-points. The sums over the Fermi surface are at 300 K, without spin–orbit coupling. The plasma frequency is Drude's, unscreened. All electrons are taken to have one mean free path λ, which isn't calculated. Correlations that make electrons heavier are left out.", "These are the figures of the magnetic order that is given, and can change much with that order.", "The remaining notes are on the crystal's structure and ground state.", "r²SCAN puts the magnetic metals Cr, Fe and Co too low in energy beside many of their compounds, so one that has been made can seem unstable, most of all where that element is among its competing phases.", "r²SCAN can give a metal moments that are too large, or that the real one lacks, and can choose the wrong order."], "structure": {"cell": {"a": 4.137, "b": 5.176, "c": 9.102}, "sites": [["Y", "1a", 0, 0, 0], ["Y", "1g", 0, 0.5, 0.5], ["Fe", "1d", 0.5, 0, 0.5], ["Fe", "4v", 0.5, 0.247, 0.2569], ["Al", "1f", 0.5, 0.5, 0], ["Al", "2q", 0, 0, 0.3315], ["Al", "2r", 0, 0.5, 0.1825]], "relaxed_in": "r²SCAN", "starting_structure": "a calculated one from the Alexandria database"}, "values": {"plasma_frequency_eV": 2.38, "rms_fermi_velocity_1e5_m_per_s": 2.59, "resistivity_times_mean_free_path_1e-16_ohm_m2": 24.1, "lowest_plasma_frequency_eV": 2.07, "highest_plasma_frequency_eV": 2.67, "resistivity_times_mean_free_path_along_best_axis_1e-16_ohm_m2": 18.1, "resistivity_times_mean_free_path_along_worst_axis_1e-16_ohm_m2": 34.9}, "ground_state": {"method": "r²SCAN", "program": "dft", "energy_above_hull_meV_per_atom": 86, "magnetic_order": "antiferromagnetic"}, "notes_on_the_results": {"notes": ["The plasma frequency is 2.67 eV along b, 2.36 along a and 2.07 along c, with a root mean square of 2.38. On their own k-mesh, these sums have 0.52 states per eV and atom at the Fermi level.", "The resistivity times λ is 18.1 × 10⁻¹⁶ Ω m² along b, 24.7 along a and 34.9 along c, with a harmonic mean of 24.1."]}, "run_times": {"this_property": ["r²SCAN single point with band energies, 14 runs (24 atoms, 224 k-points, spin-polarised): from 48 s (bands at 48 k-points) to 3.0 min (bands at 252 k-points) on 16 vCPUs, summing to 19 min.", "BoltzTraP2, band interpolation and Boltzmann transport, 5 runs (24 atoms, 20 bands): from 6 s (48 irreducible k-points) to 25 s (1,664 irreducible k-points) on 4 vCPUs (AMD EPYC), summing to 50 s.", "Together these used 5.1 vCPU-hours."]}}